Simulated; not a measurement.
{"formula": "BaSnS3", "space_group": "Pnma", "property": "point defect", "of": {"defect": "interstitial H"}, "method": {"name": "HSE06 supercell at one k-point, with the atoms held where r²SCAN+rVV10 left them after a search in PBEsol, and corrected for its size", "program": "VASP 6.6.1, with our DFT code for the band gap and the permittivities, and pydefect 0.10.1 for the correction"}, "notes": ["Charges from +1 to −1 were calculated, in a supercell of 80 atoms whose images lie 11.6 Å apart. There, at one mean-value k-point, away from Γ, VASP relaxed eleven defect structures with PBEsol, and then, with r²SCAN+rVV10, the best at each charge that the defect held. A relaxation stops, often at its first step in the second functional, once it is predicted to gain under 4 meV more in the first or 8 meV in the second, and that gain is counted. One that runs out of steps may have up to 50 meV left. The size correction (after Kumagai and Oba) uses a static permittivity of 12 to 20 by axis.", "VASP then ran HSE06 on four of the defect's structures and on the perfect cell, with the atoms held. Those are the states that were stable in r²SCAN or might become so, and the hybrid hasn't tested any other charge. The valence-band top is the perfect cell's highest level, moved by r²SCAN's step from its k-point to the true top, and the gap of 1.7 eV is HSE06's by our DFT code. These values leave out spin–orbit coupling, which hardly changes the ground state's gap.", "Only its likeliest places were calculated, so a lower one may have been missed. Only the nearest neighbours are listed, so longer bonds may be left out.", "A shallow level's depth isn't the hybrid's own, since the model takes its mass and permittivity from the study in r²SCAN.", "The remaining notes are on the crystal's structure and ground state.", "The gap in r²SCAN+rVV10 is typically 20 to 30% too narrow, by our tests."], "structure": {"cell": {"a": 8.533, "b": 3.933, "c": 14.56}, "sites": [["Ba", "4c", 0.0775, 0.25, 0.174], ["Sn", "4c", 0.3322, 0.25, 0.9427], ["S", "4c", 0.21, 0.25, 0.7903], ["S", "4c", 0.3387, 0.25, 0.5025], ["S", "4c", 0.4719, 0.25, 0.1011]], "relaxed_in": "r²SCAN+rVV10", "starting_structure": "a calculated one from the Materials Project"}, "values": {"host_band_gap_eV": 1.69, "stable_charges": [1, 0], "further_charges_may_be_stable": true, "transition_levels": [{"charges": "+1/0", "above_valence_band_eV": 1.65, "below_conduction_band_eV": 0.04, "kind": "shallow donor"}]}, "ground_state": {"method": "r²SCAN+rVV10", "program": "our DFT code", "energy_above_hull_meV_per_atom": 0, "magnetic_order": "none"}, "notes_on_the_results": {"notes": ["As the Fermi level rises through the gap, the defect's charge goes from +1 to 0. (+1/0) is shallow: no deeper state of its electron was found, and a hydrogen-like model with a calculated band mass of 0.7 free-electron masses binds it by roughly 0.04 eV. No negative state was found to be stable in the gap (but no starting structure put a second electron into the first one's distortion).", "Counting from the valence-band top, the study from r²SCAN+rVV10's energies, in the same gap, has (+1/0) at 1.54 eV. That study's energy at a charge of 0 isn't plain r²SCAN's, whose self-interaction tends to spread a carrier. The trapped electron's energy is taken from its orbital, as calculated in the same structure without that carrier. Not all of that study's levels are settled.", "At a charge of +1, it has 1 S at 1.37 Å."], "on_the_method": {"known_error": "This sort of defect wasn't checked systematically, but donors' levels deeper than 0.1 eV were 0.3 eV from measured ones on average, and anion vacancies' 0.5 eV."}}, "run_times": {"this_property": ["Our DFT code, r²SCAN single point, 2 runs (20 atoms): 16 s (20 k-points) and 21 s (84 k-points) on 4 vCPUs (AMD EPYC).", "Our DFT code, r²SCAN single point with band energies, 2 runs (20 atoms, 20 k-points): 7 s (bands at 25 k-points) and 12 s (bands at 46 k-points) on 16 vCPUs (AMD EPYC).", "Our DFT code, r²SCAN single point with band energies (20 atoms, 20 k-points, bands at 7 k-points): 9 s on 4 vCPUs (AMD EPYC).", "Our DFT code, HSE06 single point with band energies (20 atoms, 32 k-points, bands at 4 k-points): 2.7 min on 32 vCPUs (AMD EPYC).", "Our DFT code, r²SCAN single point with band energies (20 atoms, 42 k-points, bands at 4 k-points): 19 s on 4 vCPUs (AMD EPYC).", "Our DFT code, r²SCAN DFPT Γ-point phonons, permittivity and Born charges with their ground state (20 atoms, 48 k-points, further k-points of its own for the field's response): 87 s on 16 vCPUs (AMD EPYC).", "pydefect, finite-size charge corrections, 19 runs: 2 to 5 s each on 4 vCPUs, summing to 49 s.", "Its runs, timed or not, include those on the perfect crystal, and the semilocal search for the defect's structures."]}}